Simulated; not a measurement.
{"formula": "La3BiN", "space_group": "Pm-3m", "property": "Bader charges", "method": {"name": "r²SCAN+rVV10, with Bader's analysis of the density", "program": "our DFT code", "known_error": "In our tests on over 100 crystals, our DFT code's and VASP's mean charges of an element differed by 0.01 e in the median, and by about 0.3 e at most, in perchlorates, where our DFT code's match a calculation with all the electrons."}, "notes": ["A Bader charge is not an oxidation state: in a salt it's usually smaller, and in an alloy it also counts how the atoms share the space.", "Our own script averages the atoms' charges, and gives any maximum of the density on a bond between two like atoms of a non-metal or metalloid to those atoms.", "Electrons between the atoms, as in an electride, count as an atom's unless the density has a maximum there.", "The values leave out spin–orbit coupling."], "structure": {"cell": {"a": 5.092}, "sites": [["La", "3c", 0, 0.5, 0.5], ["Bi", "1a", 0, 0, 0], ["N", "1b", 0.5, 0.5, 0.5]], "relaxed_in": "r²SCAN+rVV10", "starting_structure": "a calculated one, made by putting other elements into a structure from the Materials Project or the Crystallography Open Database and relaxing it with the learned potential PET-OMat"}, "values": {"mean_charges_e": {"La": 1.22, "Bi": -1.81, "N": -1.86}, "mean_basin_volumes_Å3": {"La": 24.5, "Bi": 44.0, "N": 14.6}}, "ground_state": {"method": "r²SCAN+rVV10", "program": "our DFT code", "energy_above_hull_meV_per_atom": 36, "magnetic_order": "none"}, "notes_on_the_results": {"notes": ["The remaining notes are on the crystal's structure and ground state.", "Another structure of this formula, one from OQMD in space group P6_3/mmc, lies 17 meV per atom below the crystal."]}, "run_times": {"this_property": ["Our DFT code, r²SCAN+rVV10 single point with Bader charges (5 atoms, 686 k-points): 13 s on 4 vCPUs (Intel Xeon)."]}}